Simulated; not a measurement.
{"formula": "SnGeO4", "space_group": "Cmmm", "property": "relaxed structure and formation energy", "method": {"name": "r²SCAN", "program": "dft", "known_error": "On oxides and halides in our tests, it missed measured formation enthalpies by 0.07 eV per atom and volumes by 1% on average. Its competing phases and elements may have used one too. Put on one zero, their energies agreed within 0.13 meV per atom in nine of ten, but about one magnetic run in fifty ended in another state."}, "notes": ["A learned potential took the relaxation's first steps, and DFT finished it. No distortion of lower symmetry was looked for, except any that an order of spins or orbitals brings, so the crystal may be unstable against one.", "The values with spin–orbit coupling rest on a further run, with no atom moved. All the others leave it out.", "The hull is built from a list of measured and predicted phases of these elements, in the same method. Most of those were relaxed by a learned potential and then loosely by DFT, which in a few left the potential's cell as it was.", "A label such as O1 counts that element's sites, in the structure's order.", "The formation energy is relative to grey Sn, diamond Ge and O₂ molecules.", "Our list of phases has no other structure of this formula, so none was compared.", "The gap of an oxide of Zn, Cd, In or tetravalent Sn in r²SCAN is often half the real one."], "values": {"formation_energy_eV_per_atom": -1.792, "energy_above_hull_meV_per_atom": 51, "cohesive_energy_eV_per_atom": 4.88, "band_gap_eV": 1.83, "gap_is_direct": true, "least_direct_gap_eV": 1.83, "density_g_per_cm3": 6.62, "volume_Å3_per_atom": 10.67, "magnetic_order": "none", "formation_energy_with_spin_orbit_eV_per_atom": -1.788, "band_gap_with_spin_orbit_eV": 1.84, "least_direct_gap_with_spin_orbit_eV": 1.84, "dimensions_of_bonding": 3, "is_polar": false, "nearest_neighbours_Å": {"Ge–O": 1.87, "Sn–O": 2.03}, "neighbours": {"Sn": "6 O (4 at 2.03 and 2 at 2.07 Å) [SnO₆ octahedron, angles 83 to 97°]", "Ge": "6 O (2 at 1.87 and 4 at 1.94 Å) [GeO₆ octahedron, angles 77 to 103°]", "O1": "1 Ge at 1.87 Å and 2 Sn at 2.03 Å", "O2": "2 Ge at 1.94 Å and 1 Sn at 2.07 Å"}, "shortest_distances_of_other_pairs_Å": {"Sn–Sn": 3.04, "Ge–Ge": 3.04, "Sn–Ge": 3.56}, "lowest_mixture_of_other_formulas": [{"formula": "GeO2", "space_group": "P4_2/mnm", "share_of_atoms": 0.5, "formation_energy_eV_per_atom": -1.818, "structure_is_from": "the Materials Project"}, {"formula": "SnO2", "space_group": "P4_2/mnm", "share_of_atoms": 0.5, "formation_energy_eV_per_atom": -1.869, "structure_is_from": "the Materials Project"}], "energy_above_that_mixture_meV_per_atom": 51}, "structure": {"cell": {"a": 6.428, "b": 6.545, "c": 3.043}, "sites": [["Sn", "2a", 0, 0, 0], ["Ge", "2c", 0.5, 0, 0.5], ["O", "4h", 0.2084, 0, 0.5], ["O", "4i", 0, 0.3166, 0]], "relaxed_in": "r²SCAN", "before_relaxation": {"source": "a calculated one from the Open Quantum Materials Database", "space_group": "Cmmm", "cell": {"a": 6.425, "b": 6.523, "c": 3.084}, "sites": [["Sn", "2a", 0, 0, 0], ["Ge", "2c", 0.5, 0, 0.5], ["O", "4h", 0.2083, 0, 0.5], ["O", "4i", 0, 0.3163, 0]]}}, "notes_on_the_results": {"notes": ["Through its 6 O, Sn shares edges with 2 Sn, and corners with 8 Ge. Through its 6 O, Ge shares edges with 2 Ge, and corners with 8 Sn.", "No moments survive from a start with parallel spins.", "The band gap is direct, at Γ."]}, "run_times": {"relaxation_and_ground_state": ["The learned potential PET-MAD, first guess at the structure, which DFT may not use (6 atoms): 11 s on 4 vCPUs (AMD EPYC).", "r²SCAN single point, 3 runs (6 atoms): from 3 s (90 k-points) to 6 s (576 k-points) on 4 vCPUs, summing to 15 s.", "r²SCAN relaxation (6 atoms, 128 k-points, 5 steps): 5 s on 4 vCPUs (AMD EPYC 9R45).", "r²SCAN single point with band energies, 2 runs (6 atoms, 128 k-points): 4 s (bands at 4 k-points) and 7 s (bands at 154 k-points) on 4 vCPUs (Intel Xeon 6975P-C).", "r²SCAN+SOC single point with band energies (6 atoms, 90 k-points, bands at 9 k-points): 5 s on 4 vCPUs (Intel Xeon 6975P-C).", "Together these used 3.1 vCPU-minutes."]}}